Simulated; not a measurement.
{"formula": "Y4FeAu", "space_group": "C2/c", "property": "magnetic ground state among collinear orders", "method": {"name": "r²SCAN", "program": "dft", "known_error": "On metals of V to Ni other than oxides and halides in our tests, it told rightly whether a magnet has a net moment or is an antiferromagnet in 82 of 96, made strong magnets' net moments 14% too large on average, and gave moments to 13 of 22 that have no magnetic order. Its competing phases and elements may have used any of our builds. Put on one zero, their energies agreed within 0.13 meV per atom in nine of ten, but about one magnetic run in fifty ended in another state."}, "notes": ["The moments are spins alone, and a site's is that within a sphere whose radius is about 0.4 of its atom's shortest bond.", "A label such as Y1 counts that element's sites, in the structure's order.", "The values with spin–orbit coupling rest on a further run, with no atom moved and the spins started along c. All the others leave it out.", "r²SCAN puts the magnetic metals Cr, Fe and Co too low in energy beside many of their compounds, so one that has been made can seem unstable, most of all where that element is among its competing phases.", "Plain r²SCAN's moments in the antiferromagnetic metals that we tested were about right where the measured ones are large, but 1 to 2 μB too high where those are about 2 μB or less. Plain r²SCAN also gives moments, small or large, to many metals that have no magnetic order."], "caution": "Some of these results are doubtful; see the notes after them.", "values": {"magnetic_order": "antiferromagnetic", "kind_of_order_is_decided_in_this_method": true, "net_moment_μB_per_formula_unit": 0.0, "site_moments_μB": {"Y1": [0.3, -0.3], "Y2": [0.22, -0.22], "Fe": [2.38, -2.38]}, "with_spin_orbit": {"sizes_of_spin_moments_μB": {"Y": 0.26, "Fe": 2.38}}, "without_it_on_the_same_k_points": {"sizes_of_spin_moments_μB": {"Y": 0.26, "Fe": 2.39}}, "list_of_orders": [{"order": "the ground state's order (spins opposed in none of the Fe–Fe pairs at 3.16 Å and all at 7.59 Å)", "energy_meV_per_magnetic_atom": -2.7}, {"order": "parallel spins on Fe", "energy_meV_per_magnetic_atom": 0}, {"order": "spins opposed in none of the Fe–Fe pairs at 3.16 Å and 3/4 at 7.59 Å", "energy_meV_per_magnetic_atom": 19.2}, {"order": "spins opposed in none of the Fe–Fe pairs at 3.16 Å and half at 7.59 Å", "energy_meV_per_magnetic_atom": 37}, {"order": "spins opposed in all of the Fe–Fe pairs at 3.16 Å and all at 7.59 Å", "energy_meV_per_magnetic_atom": 141}]}, "structure": {"cell": {"a": 9.019, "b": 13.225, "c": 6.321, "beta": 122.23}, "sites": [["Y", "8f", 0.1219, 0.1752, 0.0975], ["Y", "8f", 0.2067, 0.4353, 0.2843], ["Fe", "4e", 0, 0.9994, 0.25], ["Au", "4e", 0, 0.6332, 0.25]], "relaxed_in": "r²SCAN", "starting_structure": "a calculated one from the Alexandria database"}, "ground_state": {"method": "r²SCAN", "program": "dft", "energy_above_hull_meV_per_atom": 125}, "notes_on_the_results": {"notes": ["By their coarse meshes of k-points, the list's energies can be several meV off.", "Spins are parallel out to 6.32 Å, and opposed in all of the Fe–Fe pairs at 7.66 Å and in all at 7.69 Å. The spins form alternating (010) layers, 6.6 Å apart.", "This is the lowest state found from 16 collinear starts. The list's distances and energies, per Fe, are from rougher runs with fewer k-points, on the structure relaxed from parallel spins. With the two compared states relaxed and with the full k-points, this state lies 4.1 meV per Fe below the state whose large Fe spins are parallel. The list leaves out further states, from +114 up."]}}